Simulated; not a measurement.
{"formula": "NaAg2AlF8", "space_group": "C2/m", "property": "refractive index and optical absorption", "method": {"name": "r²SCAN by independent particles, moved to HSE06's gap, without excitons, local fields, phonons or spin–orbit coupling", "program": "dft", "known_error": "We have no test on magnets, and in our tests on 54 other crystals with direct gaps over 1.2 eV, it missed the refractive index measured below the gap by 3% on average."}, "notes": ["The onsets share the error of HSE06's gap. We have no test on such magnets, and in our tests on 44 magnetic insulators of 3d metals HSE06 missed the measured gap by 0.7 eV on average.", "The remaining notes are on the crystal's structure and ground state.", "r²SCAN can choose the wrong magnetic order, or give one to a crystal that really has none."], "caution": "Some of these results are doubtful; see the notes after them.", "values": {"refractive_index_at_long_wavelengths": 1.61, "electronic_permittivity": 2.58, "refractive_index_at_589_nm": 1.67, "refractive_index_at_589_nm_by_polarisation": {"at 31° from a": 1.51, "at 7° from b": 1.72, "at 37° from c": 1.78}, "birefringence_at_long_wavelengths": 0.225, "birefringence_at_589_nm": 0.273, "abbe_number": 8.2, "onset_of_direct_absorption_at_1_per_μm_eV": 2.97, "onset_above_band_gap_eV": 0.03, "onset_of_direct_absorption_at_10_per_μm_eV": 3.04, "direct_absorption_at_589_nm_per_μm": 0, "efficiency_of_an_ideal_solar_cell_0.5_μm_thick_by_direct_absorption_percent": 4.9}, "structure": {"cell": {"a": 7.07, "b": 6.788, "c": 6.688, "beta": 95.34}, "sites": [["Na", "2a", 0, 0, 0], ["Ag", "4i", 0.4781, 0, 0.7384], ["Al", "2c", 0, 0, 0.5], ["F", "4i", 0.2587, 0, 0.5057], ["F", "4i", 0.3123, 0, 0.0334], ["F", "8j", 0.0114, 0.1813, 0.6991]], "relaxed_in": "r²SCAN", "starting_structure": "a calculated one from the Alexandria database"}, "ground_state": {"method": "r²SCAN", "program": "dft", "energy_above_hull_meV_per_atom": 51, "magnetic_order": "antiferromagnetic"}, "notes_on_the_results": {"notes": ["Every transition is moved up by 1.78 eV, which makes the least direct gap 2.97 eV, as in HSE06. The band gap in HSE06 is 2.94 eV, and without phonons nothing is absorbed between the two.", "The transition across r²SCAN's least direct gap is forbidden or nearly so: its Kane energy 2|p|²/m is under 0.01 eV. No transition at that point up to 3.0 eV higher has a mean Kane energy of 1 eV. But absorption is strong just above that gap, so the transition across the least direct gap doesn't describe the edge.", "The polarisations' onsets lie close together: their spread, from where one reaches 1 per μm to where all do, is 0.06 eV.", "Up to 10 eV, the mean ε₂, smoothed by 0.1 eV, has peaks of 1.7 at 3.2 eV, 1.9 at 5.3 eV and 2.4 at 6.0 eV.", "Sunlight (AM1.5G) offers 2.2 mA/cm² above the band gap of 2.94 eV, of which a film 500 nm thick on a mirror, with no reflection at its front, absorbs 2.0. With only the radiative loss of a perfect absorber with that gap, a film's efficiency would be 4.9%. That is as uncertain as the absorption near the edge.", "The shift exceeds the gap that it corrects, so the strength of the absorption near the edge is uncertain. Where that absorption is strong, the index is uncertain too, even at long wavelengths. In a magnet one shift for all transitions is crude, and those within an ion's own shell, which colour many such crystals, are missing.", "The remaining notes are on the crystal's structure and ground state.", "Without a U, the gap in r²SCAN of a compound with moments on an open d shell can be several times too narrow."]}, "run_times": {"this_property": ["HSE06 single point with band energies (24 atoms, 30 k-points, bands at 9 k-points, spin-polarised): 36 s on 16 vCPUs (AMD EPYC).", "r²SCAN single point with independent-particle optics (24 atoms, 128 k-points, 176 bands, k·p interpolation between the k-points, spin-polarised): 57 s on 16 vCPUs (AMD EPYC).", "r²SCAN single point with independent-particle optics (24 atoms, 128 k-points, 1 k-point for the optics, 31 empty bands, spin-polarised): 21 s on 16 vCPUs (AMD EPYC).", "Together these used 30 vCPU-minutes."]}}